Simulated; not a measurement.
{"formula": "Li2TlBi3S6", "space_group": "C2/m", "property": "band gap", "method": {"name": "HSE06, without phonons or spin–orbit coupling, but for the values that name the coupling", "program": "dft", "known_error": "In our tests on 56 compounds of Tl, Pb or Bi, HSE06 without spin–orbit coupling missed the measured gap by 0.5 eV on average, and was usually too wide."}, "notes": ["The change that spin–orbit coupling makes to the gap is from HSE06 made self-consistent with it.", "The gap with the coupling is the one to compare with measurement.", "In our tests on 16 gaps under 4 eV, HSE06 with the coupling was 0.2 eV narrower than measured on average, and it can be 1 eV narrower in an ionic crystal.", "The remaining notes are on the crystal's structure and ground state.", "The ground state's two gaps alone don't show whether spin–orbit coupling has inverted the bands."], "caution": "Some of these results are doubtful; see the notes after them.", "structure": {"cell": {"a": 17.304, "b": 4.049, "c": 8.504, "beta": 101.72}, "sites": [["Li", "4i", 0.3347, 0, 0.7143], ["Tl", "2a", 0, 0, 0], ["Bi", "2c", 0, 0, 0.5], ["Bi", "4i", 0.3339, 0, 0.1682], ["S", "4i", 0.169, 0, 0.6175], ["S", "4i", 0.1792, 0, 0.104], ["S", "4i", 0.482, 0, 0.7175]], "relaxed_in": "r²SCAN", "starting_structure": "a calculated one from the Alexandria database"}, "values": {"band_gap_eV": 0.85, "gap_type": "direct", "valence_top_at": "Γ", "conduction_bottom_at": "Γ", "least_direct_gap_eV": 0.85, "band_gap_with_spin_orbit_eV": 0.35, "least_direct_gap_with_spin_orbit_eV": 0.35}, "ground_state": {"method": "r²SCAN", "program": "dft", "energy_above_hull_meV_per_atom": 25, "band_gap_eV": 0.64, "band_gap_with_spin_orbit_eV": 0.19, "magnetic_order": "none"}, "notes_on_the_results": {"notes": ["In so narrow a gap the coupling may have inverted the bands, which this calculation doesn't check."]}, "run_times": {"this_property": ["HSE06 single point with band energies, 3 runs (12 atoms): from 20 s (15 k-points, bands at 3 k-points) to 39 s (64 k-points, bands at 2 k-points) on 16 vCPUs (Intel Xeon), summing to 82 s.", "HSE06+SOC single point (12 atoms, 36 k-points): 2.9 min on 16 vCPUs (Intel Xeon).", "HSE06+SOC single point with band energies, 2 runs (12 atoms, 36 k-points, bands at 5 k-points): 3.6 to 3.9 min each on 16 vCPUs (Intel Xeon).", "Together these used 3.2 vCPU-hours."]}}